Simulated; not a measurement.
{"formula": "Ba6Mg7F26", "space_group": "Immm", "property": "spin–orbit splittings at the band edges", "method": {"name": "r²SCAN with spin–orbit coupling", "program": "dft", "known_error": "In our tests on 11 semiconductors with no atom heavier than tellurium, r²SCAN's split-off energies were typically 5% under the measured ones (in Carrier and Wei, arXiv:cond-mat/0403409), while its gaps are usually too narrow, and its spin splittings have had only one test against measurement (Sakano et al., arXiv:1205.3005)."}, "notes": ["The bands, and so the gap, were made self-consistent with spin–orbit coupling, with no atom moved.", "The crystal has an inversion, which with time reversal keeps every level twofold, so no band's spins are split.", "Coordinates of k are in the reciprocal axes of the conventional cell.", "The remaining notes are on the crystal's structure and ground state.", "The gap of a halide in r²SCAN is typically 25 to 35% too narrow, by our tests."], "structure": {"cell": {"a": 5.834, "b": 12.132, "c": 15.038}, "sites": [["Ba", "4i", 0, 0, 0.1468], ["Ba", "8l", 0, 0.2395, 0.351], ["Mg", "2b", 0, 0.5, 0.5], ["Mg", "4f", 0.2532, 0.5, 0], ["Mg", "4g", 0, 0.2323, 0], ["Mg", "4j", 0.5, 0, 0.2789], ["F", "4i", 0, 0, 0.4113], ["F", "4j", 0.5, 0, 0.1303], ["F", "4j", 0.5, 0, 0.4108], ["F", "8l", 0, 0.2193, 0.1274], ["F", "8n", 0.2507, 0.1123, 0], ["F", "8n", 0.2562, 0.3367, 0], ["F", "16o", 0.2322, 0.3865, 0.2421]], "relaxed_in": "r²SCAN", "starting_structure": "a calculated one from the Materials Project"}, "values": {"r²SCAN_gap_without_the_coupling_eV": 8.07, "r²SCAN_gap_with_the_coupling_eV": 8.06, "valence_top_at": "near k = (0, 0, 0.33)", "conduction_bottom_at": "Γ", "valence_spin_splitting_meV": 0, "valence_spin_splitting_coefficient_α_eV_Å": 0, "conduction_spin_splitting_meV": 0, "conduction_spin_splitting_coefficient_α_eV_Å": 0}, "ground_state": {"method": "r²SCAN", "program": "dft", "energy_above_hull_meV_per_atom": 1, "magnetic_order": "none"}, "notes_on_the_results": {"notes": ["Without the coupling, neither edge is a threefold level that lies clear of the other bands, so no split-off energy is given."]}, "run_times": {"this_property": ["r²SCAN+SOC single point with band energies (39 atoms, 24 k-points, with a search for the band edges over many further k-points): 47 s on 16 vCPUs (AMD EPYC)."]}}